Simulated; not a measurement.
{"film": "amorphous In–Ga–Zn oxide (In:Ga:Zn = 1:3:2)", "defect": "an oxygen vacancy", "method": "Plane-wave PAW DFT in VASP 6.6.1, with the potentials In_d, Ga_d_GW, Zn, O and H, at 450 eV, in a periodic amorphous cell of about 72 metal atoms, made self-consistent at the one k-point (¼, ¼, ¼). Each run begins with a rough one in PBEsol, which in a charged cell gives a BRMIX warning, as it starts from neutral atoms. Every run is a single point at a structure that r²SCAN relaxed in our DFT code, in a cell that a learned potential had quenched. A defect's structure is a minimum from a search about one site. It needn't be the lowest there, nor its charge the stable one. The cell has one defect for about 100 O, and a uniform background cancels any charge. Its O are matched to the perfect film's by the least movement, which also names any vacant site, and a distance from the defect is from the nearest of that site and its H. r²SCAN and LAK are meta-GGAs, and HSE06 is a screened hybrid. A hyperfine coupling, as ESR or ENDOR sees it, is between the cell's one unpaired electron and a nucleus, with the atoms at rest, scalar relativity and no spin–orbit coupling. It has an isotropic (Fermi contact) part and a dipolar one, and its principal values include both. The core's polarisation is included for O, and left out for the metals. The nuclear g-factors are 5.586 for ¹H, −0.758 for ¹⁷O, 1.231 for ¹¹⁵In, 1.344 for ⁶⁹Ga and 0.350 for ⁶⁷Zn, from PySCF's table. An atom's spin is that within its own sphere, so the atoms' spins add up to less than one, and H's small sphere holds only about 37% of a neutral H atom's. The spread is the share of the atoms over which the spin lies, by the participation ratio of their spins' sizes. The pattern's standard deviation is that in field of all the ESR lines together, resolved splittings included, from the couplings of all the cell's In, Ga and H, taken as those isotopes, over all directions, at a g of 2 and in a much greater field. It isn't one line's width, and where one nucleus gives most of it, ESR may see separate lines. In, Ga and Zn count as bonded to O within 2.65, 2.35 and 2.5 Å, and to H within 2.45, 2.2 and 2.25, and H to O within 1.3.", "film's_making": "The film is modelled by 8 cubic, periodic and stoichiometric cells of 168 atoms, with no surface and no hydrogen of their own. A learned potential cooled each from a melt, at 10 K/ps from 1,900 to 700 K, at no pressure. r²SCAN relaxed the cells to zero pressure, though a cube keeps a shear stress of about 1 GPa, and aged them: it put a vacancy (neutral, and +2) or a proton at each O, or a hydride beside each metal atom, relaxed, undid that and relaxed again, and kept any form that was over 0.04 eV lower with no O–O or metal–metal bond. A wider search can still find lower ones. A sputtered or ALD film isn't made so, and its structure may differ.", "known_errors": "Such a form is almost never the stable one, and many sites have none. Of about 2,100, 99% lay over the mean of the two neighbouring charges in HSE06, and a neutral H atom by 1.7 to 3.2 eV. In eight small radicals in r²SCAN, each element's largest principal values were on average within 3% of those of PySCF with all electrons. In another, whose spin lies in a p orbital of O, r²SCAN's isotropic part there was 50% too large, and HSE06's 4%. At a Zn with spin in its d shell, the core's term that is left out can exceed the isotropic coupling. In six defects' cells in r²SCAN, four k-points moved the largest isotropic coupling by at most 3%, though in three the gap closed, so a larger cell, which wasn't tried, might not hold the electron so. LAK's and HSE06's values are at r²SCAN's structure, and would differ at their own. No second code has repeated a film.", "lab_check": "Against the largest principal values at ten nuclei, of interstitial Zn in ZnSe, H in CaF₂, muonium in MgO and the radicals ZnH, GaO and InO, HSE06's median miss was 5%, with eight within 30%, which passes our bars of 15% and three quarters. r²SCAN's was 5%, and LAK's 6%. But the only Ga and In among them, in GaO and InO, were 46 and 68% too small in HSE06, 30 and 44% in r²SCAN, and 10 and 12% in LAK. We found no measured coupling of a vacancy, or in a film.", "series": "Hyperfine couplings: oxygen vacancies in amorphous In–Ga–Zn oxide (In:Ga:Zn = 1:3:2)", "cell": {"name": "cell 8, site 94", "atoms_with_no_defect": "In12 Ga36 Zn24 O96", "side_Å": 12.84, "film's_density_g/cm³": 5.48}, "charge": "+1", "metals_about_the_vacant_site_in_the_perfect_film": "InGa2", "atoms_within_4_Å_of_the_defect_or_described_below,_by_their_numbers_in_this_cell,_xyz_in_Å": "the vacant site: 0.00 0.00 0.00; Ga 25: -0.35 1.69 0.46; Ga 43: 1.84 0.04 0.02; O 83: -2.05 1.19 -0.41; In 1: -1.52 -0.39 -1.98; O 164: -0.12 2.21 -1.47; O 79: 2.11 -1.63 -0.61; O 132: -0.86 1.42 2.19; O 161: -0.82 -1.73 1.97; O 124: 0.34 -0.27 -2.88; O 152: -0.78 -2.42 -1.47; Ga 47: -1.73 -0.18 2.45; O 165: 2.50 0.62 1.62; O 106: 2.59 1.44 -0.91; Zn 49: -1.30 -2.87 0.47; Zn 56: 1.36 1.35 -2.56; O 92: 0.80 3.12 0.79; Zn 52: 1.16 -2.10 -2.31; O 100: -3.43 -0.74 -1.22; Ga 34: -1.99 2.84 -1.53; Ga 30: -3.85 0.65 0.14; O 80: -3.45 0.10 1.96; Zn 55: 4.27 1.58 -1.88; In 6: -0.22 1.66 4.31", "electrons": "one more than O²⁻, OH⁻, H⁻ and H₂ need", "spin's_spread": {"r²SCAN": 0.049, "LAK": 0.048, "HSE06": 0.044}, "atom_with_the_most_spin_in_its_sphere": {"r²SCAN": "Ga 43", "LAK": "Ga 43", "HSE06": "Ga 43"}, "nuclei,_which_are_any_H_and_the_atoms_with_the_most_spin_or_contact_density": [{"nucleus": "⁶⁹Ga of atom 43", "neighbours": "O at 1.81, 1.83 and 1.84 Å; nearest metal Ga at 2.77 Å", "from_the_defect_Å": 1.84, "in_the_perfect_film": "O at 1.82, 1.84, 1.84 and 1.86 Å; nearest metal Ga at 2.94 Å", "moved_from_there_Å": 0.16, "spin_in_s,_p_and_d": {"r²SCAN": "0.051 0.091 0.016", "LAK": "0.052 0.091 0.016", "HSE06": "0.053 0.095 0.018"}, "isotropic_coupling_MHz": {"r²SCAN": 959, "LAK": 968, "HSE06": 974}, "principal_values_MHz": {"r²SCAN": [892, 898, 1087], "LAK": [896, 903, 1105], "HSE06": [904, 911, 1107]}}, {"nucleus": "⁶⁹Ga of atom 25", "neighbours": "O at 1.83, 1.86, 1.98 and 2.01 Å; nearest metal Ga at 2.77 Å", "from_the_defect_Å": 1.79, "in_the_perfect_film": "O at 1.85, 1.86, 1.86, 1.93 and 2.16 Å; nearest metal Ga at 2.85 Å", "moved_from_there_Å": 0.19, "spin_in_s,_p_and_d": {"r²SCAN": "0.035 0.064 0.019", "LAK": "0.034 0.064 0.018", "HSE06": "0.037 0.068 0.019"}, "isotropic_coupling_MHz": {"r²SCAN": 652, "LAK": 627, "HSE06": 675}, "principal_values_MHz": {"r²SCAN": [603, 607, 745], "LAK": [575, 578, 728], "HSE06": [625, 628, 772]}}, {"nucleus": "¹⁷O of atom 165", "neighbours_(and_how_many_O_each_metal_has)": "Ga at 1.83 Å (3 O), In at 2.07 Å (5 O), In at 2.28 Å (6 O)", "from_the_defect_Å": 3.05, "in_the_perfect_film": "Ga at 1.84 Å (4 O), In at 2.05 Å (5 O), In at 2.25 Å (6 O)", "moved_from_there_Å": 0.1, "spin_in_s,_p_and_d": {"r²SCAN": "0.004 0.073 0.000", "LAK": "0.004 0.076 0.000", "HSE06": "0.004 0.070 0.000"}, "isotropic_coupling_MHz": {"r²SCAN": -30.4, "LAK": -33.8, "HSE06": -28.8}, "principal_values_MHz": {"r²SCAN": [-15.2, -16.1, -60.0], "LAK": [-19.0, -20.0, -62.3], "HSE06": [-14.1, -14.8, -57.5]}}, {"nucleus": "¹⁷O of atom 164", "neighbours_(and_how_many_O_each_metal_has)": "Ga at 1.97 Å (5 O), Ga at 2.01 Å (4 O), Zn at 2.03 Å (5 O), In at 2.14 Å (6 O)", "from_the_defect_Å": 2.66, "in_the_perfect_film": "Ga at 1.96 Å (5 O), Zn at 2.04 Å (5 O), In at 2.11 Å (6 O), Ga at 2.16 Å (5 O)", "moved_from_there_Å": 0.14, "spin_in_s,_p_and_d": {"r²SCAN": "0.004 0.049 0.000", "LAK": "0.004 0.049 0.000", "HSE06": "0.004 0.047 0.000"}, "isotropic_coupling_MHz": {"r²SCAN": -34.6, "LAK": -36.4, "HSE06": -34.5}, "principal_values_MHz": {"r²SCAN": [-24.7, -24.8, -54.2], "LAK": [-26.9, -27.0, -55.1], "HSE06": [-24.8, -24.9, -53.7]}}, {"nucleus": "⁶⁷Zn of atom 55", "neighbours": "O at 1.94, 1.97, 1.98 and 2.07 Å; nearest metal Ga at 2.94 Å", "from_the_defect_Å": 4.92, "in_the_perfect_film": "O at 1.94, 1.97, 1.98 and 2.06 Å; nearest metal Ga at 2.96 Å", "moved_from_there_Å": 0.03, "spin_in_s,_p_and_d": {"r²SCAN": "0.003 0.003 0.002", "LAK": "0.003 0.003 0.002", "HSE06": "0.003 0.003 0.001"}, "isotropic_coupling_MHz": {"r²SCAN": 12.8, "LAK": 12.0, "HSE06": 11.5}, "principal_values_MHz": {"r²SCAN": [11.8, 12.2, 14.4], "LAK": [11.0, 11.4, 13.6], "HSE06": [10.7, 10.9, 12.9]}}, {"nucleus": "¹¹⁵In of atom 6", "neighbours": "O at 2.04, 2.10, 2.14, 2.15 and 2.23 Å; nearest metal Ga at 3.01 Å", "from_the_defect_Å": 4.62, "in_the_perfect_film": "O at 2.04, 2.12, 2.13, 2.16 and 2.18 Å; nearest metal Ga at 3.00 Å", "moved_from_there_Å": 0.03, "spin_in_s,_p_and_d": {"r²SCAN": "0.001 0.001 0.001", "LAK": "0.001 0.001 0.001", "HSE06": "0.001 0.001 0.001"}, "isotropic_coupling_MHz": {"r²SCAN": 36.9, "LAK": 26.6, "HSE06": 31.9}, "principal_values_MHz": {"r²SCAN": [35.5, 35.7, 39.4], "LAK": [25.2, 25.4, 29.2], "HSE06": [30.6, 30.8, 34.4]}}], "ESR_pattern's_standard_deviation_mT": {"whole": {"r²SCAN": 46.8, "LAK": 46.6, "HSE06": 47.8}, "without_the_nucleus_that_adds_most": {"r²SCAN": 26.7, "LAK": 25.7, "HSE06": 27.5}}, "run_times": ["r²SCAN single point with spin, and hyperfine couplings, in VASP (167 atoms): 1,869 s on 16 vCPUs (AMD EPYC).", "LAK single point with spin, and hyperfine couplings, in VASP (167 atoms): 1,863 s on 16 vCPUs (AMD EPYC).", "HSE06 single point with spin, and hyperfine couplings, in VASP (167 atoms): 3,388 s on 32 vCPUs (AMD EPYC)."]}